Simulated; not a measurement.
{"material": "amorphous SiO₂/largely crystalline HfO₂ with an oxide layer of 50% Ac and 50% Ce, at 3.6×10¹⁴ cations/cm²", "family": "thinner and thicker dipole layers between amorphous silica and largely crystalline hafnia", "design": {"dopant": "Ce", "codopant": "Ac", "share": 50, "cations": 4}, "added_cations_1e14_per_cm2": {"Ac": 1.81, "Ce": 1.81}, "method": "Learned potentials made this structure. NEP89 quenched the two films, and PET-MAD relaxed them, and then, with every mass set to 25 u, melted the middle of the stack at 5000 K, held it at 3200 K for 4.5 ps, cooled it to 1400 K in 9 ps and then to 100 K, and relaxed it. r²SCAN at 500 eV (PAW, Γ point, dipole correction) then relaxed it for up to 12 steps, towards 0.12 eV/Å. Atoms tagged 0 stayed where the potentials put them, and those tagged 2 moved as one body. The undoped stacks' and crystalline oxides' values were calculated beforehand in the DFT code, with the same PAW files. A threshold shift is the vacuum step of a blank, which is the same stack with a layer of HfO₂, less this stack's. The blank's layer has as many cations as this one. What HSE06 adds to the blank is taken from a blank with eight. No cell was tested for whether bonds still join the silica to the hafnia.", "check_against_measurements": "At this dose the method failed its check. With La, Al and Y, mean shifts from the blank were 0.165 V off, where predicting no shift gives 0.166, though the three came out in the measured order. From the stack with no layer, which wasn't the check's zero, they were 0.05 V off. The measured values were interpolated or scaled from other doses, and the other elements and quantities are unchecked at this one. No measured shift was compared for Ac. No measured shift was compared for Ce.", "limits": "There is no silicon channel, gate metal or fixed charge, and the layer was put at the interface by hand. The potentials have no explicit long-range electrostatics. PET-MAD's energies favour large dipoles more than r²SCAN's do, so it probably exaggerates differences between layers. The slab's free faces can set its gap. The melt's height is fixed by an assumed volume for each oxide, which the added thickness mostly repeats.", "note": "This is one small glass. Its step scatters from glass to glass by 0.6 to 1.2 V, depending on the layer, so only the mean of many is a prediction. A state's shares are as the DFT code divides it among the atoms, and another division would give other shares.", "zero_of_the_shifts": "The blank only adds HfO₂ to HfO₂, which should shift nothing, yet its vacuum step lies 0.21 ± 0.05 V from that of the stack with no layer, for an unknown cause. So the zero of these shifts is unsure by about that much, and those from the blank were mostly more negative than the measured ones.", "threshold_shift_of_all_cells_V": {"mean": -0.385, "standard_error": 0.079, "cells": 124, "mean_from_the_stack_with_no_layer": -0.179}, "r2SCAN": {"vacuum_step_hafnia_less_silica_eV": -1.773, "slab_gap_eV": 1.576, "highest_filled_state_shares": {"O": 0.94, "Si": 0.03, "Hf": 0.0, "Ac": 0.02, "Ce": 0.01}, "lowest_empty_state_shares": {"O": 0.03, "Si": 0.0, "Hf": 0.0, "Ac": 0.0, "Ce": 0.97}, "threshold_shift_V": 0.585, "largest_force_left_eV_per_angstrom": 0.083, "dopants": {"Ac": {"effective_coordination_number": 6.1, "oxygen_bond_angstrom": 2.515, "share_of_its_oxygens_on_Si": 0.77, "share_of_its_oxygens_on_Hf": 0.46}, "Ce": {"effective_coordination_number": 4.24, "oxygen_bond_angstrom": 2.152, "share_of_its_oxygens_on_Si": 0.8, "share_of_its_oxygens_on_Hf": 0.3}}, "Si_O_Si_bridges": 39, "oxygens_on_one_Si": 18, "O_O_bonds": 0}, "structure_from_the_learned_potentials": {"cell_angstrom": [10.5, 10.5, 28.0], "elements": "O O O O O O Si O O O O O Si Si O O Si O O Si O O Si Si O O O Si O Si Si O O O O O Si O O O Si O O Si Si Si O Si Si Si Si Si O O Si Si O O O O O Si O O Si O O O O O O O Hf O Hf Hf O Hf Hf Hf O Hf O O O O O O O Hf Hf O Hf Hf O O O O Hf O O O Hf O O O O Hf O O O O O Hf O O O Hf Hf Hf O Hf O O O Hf Hf O O O O O O O O O O Hf Hf O O O Hf O O O Ac O Ac O O Ce O O Ce", "tags": "11011101000011110100001111110101011001101010001011111001111110011000000121112121222212212121211121221121211211122111211112222122112212222121112211111111111", "positions_angstrom": [[9.803, 6.485, 11.896], [0.886, 4.467, 12.446], [5.738, 10.232, 6.2], [4.434, 5.548, 10.942], [0.928, 7.353, 9.442], [4.068, 10.424, 10.634], [6.43, 6.566, 7.428], [5.481, 10.457, 15.271], [1.25, 0.537, 7.313], [0.655, 1.933, 5.192], [3.642, 8.702, 6.638], [6.142, 5.999, 8.95], [6.608, 6.238, 14.751], [5.023, 6.695, 9.983], [10.054, 1.322, 8.998], [6.302, 0.3, 12.827], [0.728, 7.141, 7.829], [2.262, 1.755, 9.372], [9.621, 7.134, 5.282], [8.644, 1.46, 8.167], [10.139, 5.967, 7.586], [3.02, 0.403, 5.52], [3.305, 2.216, 15.143], [7.383, 1.541, 12.826], [7.008, 9.765, 17.202], [8.145, 1.819, 11.445], [4.161, 9.497, 13.053], [0.586, 7.797, 15.648], [0.461, 9.756, 5.087], [4.152, 9.011, 11.486], [0.999, 1.764, 8.349], [0.195, 2.798, 14.481], [2.16, 6.698, 7.176], [0.336, 8.859, 11.616], [6.551, 3.788, 10.941], [4.944, 6.432, 6.713], [1.363, 0.512, 5.696], [7.805, 2.574, 8.992], [8.857, 4.362, 13.16], [7.773, 0.113, 7.941], [3.096, 0.333, 9.394], [8.379, 9.39, 5.77], [9.27, 4.149, 10.642], [7.14, 9.61, 6.827], [4.124, 10.233, 6.577], [3.674, 7.267, 7.348], [10.405, 1.661, 17.387], [10.28, 2.947, 6.177], [9.857, 7.922, 12.587], [4.955, 0.213, 13.766], [9.83, 4.853, 12.029], [7.97, 3.158, 10.492], [8.708, 4.288, 19.026], [0.056, 8.493, 7.233], [9.87, 8.713, 5.78], [1.339, 3.232, 13.414], [1.625, 1.89, 12.574], [2.764, 8.167, 11.358], [6.394, 7.84, 14.675], [6.438, 5.705, 13.214], [2.1, 1.175, 15.468], [9.252, 5.818, 6.23], [8.962, 2.128, 6.715], [5.337, 8.017, 10.956], [1.461, 8.494, 10.454], [9.746, 4.379, 5.586], [3.961, 7.389, 8.944], [6.796, 8.162, 7.491], [7.65, 5.815, 6.635], [4.055, 0.388, 8.071], [0.745, 3.134, 7.493], [1.886, 9.739, 9.51], [5.2, 6.706, 21.383], [5.371, 5.56, 15.531], [5.337, 0.488, 17.361], [8.569, 5.794, 17.499], [5.199, 2.822, 22.856], [6.926, 8.396, 18.82], [3.45, 4.118, 22.486], [1.664, 0.371, 17.318], [1.7, 2.822, 22.858], [6.951, 9.369, 22.484], [10.45, 0.339, 21.098], [6.95, 2.868, 20.902], [4.164, 1.615, 13.871], [5.202, 8.074, 22.854], [5.2, 0.014, 22.908], [7.1, 1.83, 17.192], [3.448, 2.867, 20.901], [1.828, 5.683, 17.488], [3.45, 9.368, 22.484], [8.843, 9.522, 18.938], [6.948, 4.118, 22.486], [10.418, 3.208, 18.769], [5.274, 9.573, 18.968], [1.694, 4.153, 18.998], [3.45, 0.34, 21.094], [9.28, 10.255, 15.906], [8.698, 6.704, 21.384], [10.453, 8.118, 20.898], [2.006, 1.62, 18.97], [8.667, 1.783, 19.3], [10.45, 9.366, 22.485], [3.423, 4.555, 17.244], [3.451, 5.59, 21.097], [10.379, 4.696, 17.204], [5.181, 1.734, 19.088], [1.7, 6.704, 21.382], [6.614, 2.788, 13.516], [4.101, 2.19, 16.601], [7.002, 4.489, 17.277], [8.7, 8.073, 22.855], [8.7, 0.015, 22.913], [6.949, 3.162, 18.805], [3.507, 7.089, 17.445], [5.215, 7.062, 19.297], [10.451, 2.866, 20.904], [8.64, 0.538, 17.631], [10.414, 8.234, 18.855], [3.502, 3.112, 18.713], [1.507, 6.507, 15.692], [5.201, 1.455, 21.383], [3.451, 8.117, 20.899], [1.7, 5.264, 22.909], [5.2, 5.264, 22.911], [5.166, 5.744, 17.535], [1.7, 1.454, 21.386], [8.701, 2.823, 22.859], [10.003, 7.484, 16.931], [5.196, 4.284, 19.034], [8.696, 5.264, 22.912], [6.948, 5.59, 21.096], [1.504, 9.441, 18.795], [6.954, 8.119, 20.898], [1.7, 8.072, 22.853], [6.952, 0.342, 21.096], [1.701, 0.013, 22.911], [3.517, 8.512, 18.793], [10.449, 4.118, 22.488], [6.872, 7.046, 17.395], [8.727, 6.963, 19.232], [1.508, 6.88, 19.16], [8.702, 1.455, 21.387], [10.448, 5.59, 21.098], [3.516, 10.097, 17.388], [0.03, 7.978, 14.113], [8.513, 3.394, 15.121], [1.184, 9.254, 16.028], [0.431, 0.348, 13.796], [8.097, 5.888, 15.386], [8.496, 1.063, 13.898], [5.217, 4.273, 12.467], [2.717, 3.56, 14.368], [8.543, 8.786, 12.848], [7.63, 9.431, 14.767]]}, "structure_after_r2SCAN": {"cell_angstrom": [10.5, 10.5, 28.0], "elements": "O O O O O O Si O O O O O Si Si O O Si O O Si O O Si Si O O O Si O Si Si O O O O O Si O O O Si O O Si Si Si O Si Si Si Si Si O O Si Si O O O O O Si O O Si O O O O O O O Hf O Hf Hf O Hf Hf Hf O Hf O O O O O O O Hf Hf O Hf Hf O O O O Hf O O O Hf O O O O Hf O O O O O Hf O O O Hf Hf Hf O Hf O O O Hf Hf O O O O O O O O O O Hf Hf O O O Hf O O O Ac O Ac O O Ce O O Ce", "tags": "11011101000011110100001111110101011001101010001011111001111110011000000121112121222212212121211121221121211211122111211112222122112212222121112211111111111", "positions_angstrom": [[10.066, 6.235, 11.844], [1.095, 4.206, 12.388], [5.738, 10.232, 6.2], [4.516, 5.564, 10.993], [0.958, 7.316, 9.43], [4.083, 10.414, 10.628], [6.43, 6.566, 7.428], [5.718, 10.27, 15.172], [1.25, 0.537, 7.313], [0.655, 1.933, 5.192], [3.642, 8.702, 6.638], [6.142, 5.999, 8.95], [6.939, 6.026, 14.676], [5.044, 6.695, 9.978], [10.053, 1.313, 8.995], [6.404, 0.145, 12.678], [0.728, 7.141, 7.829], [2.26, 1.744, 9.374], [9.621, 7.134, 5.282], [8.644, 1.46, 8.167], [10.139, 5.967, 7.586], [3.02, 0.403, 5.52], [3.47, 1.998, 15.118], [7.504, 1.374, 12.653], [7.263, 9.451, 17.102], [8.144, 1.699, 11.231], [4.245, 9.409, 13.035], [0.759, 7.543, 15.555], [0.461, 9.756, 5.087], [4.204, 8.993, 11.448], [0.999, 1.764, 8.349], [0.374, 2.491, 14.378], [2.16, 6.698, 7.176], [0.375, 8.715, 11.601], [6.74, 3.876, 10.91], [4.944, 6.432, 6.713], [1.363, 0.512, 5.696], [7.805, 2.624, 8.906], [9.048, 4.087, 13.052], [7.773, 0.113, 7.941], [3.098, 0.328, 9.396], [8.379, 9.39, 5.77], [9.478, 3.973, 10.547], [7.14, 9.61, 6.827], [4.124, 10.233, 6.577], [3.674, 7.267, 7.348], [10.689, 1.314, 17.298], [10.28, 2.947, 6.177], [9.966, 7.662, 12.525], [5.126, 0.089, 13.704], [10.049, 4.604, 11.963], [8.08, 3.128, 10.414], [9.003, 3.951, 18.912], [0.056, 8.493, 7.233], [9.87, 8.713, 5.78], [1.542, 2.98, 13.369], [1.923, 1.664, 12.536], [2.821, 8.137, 11.333], [6.622, 7.603, 14.825], [6.795, 5.697, 13.09], [2.326, 0.878, 15.369], [9.252, 5.818, 6.23], [8.962, 2.128, 6.715], [5.401, 8.032, 10.906], [1.51, 8.442, 10.431], [9.746, 4.379, 5.586], [3.961, 7.389, 8.944], [6.796, 8.162, 7.491], [7.65, 5.815, 6.635], [4.055, 0.388, 8.071], [0.745, 3.134, 7.493], [1.892, 9.724, 9.523], [5.495, 6.371, 21.25], [5.714, 5.19, 15.344], [5.586, 0.146, 17.29], [8.875, 5.473, 17.398], [5.494, 2.487, 22.723], [7.209, 8.069, 18.692], [3.744, 3.783, 22.353], [1.971, 0.072, 17.223], [1.995, 2.487, 22.726], [7.246, 9.034, 22.351], [10.745, 0.004, 20.965], [7.244, 2.533, 20.769], [4.404, 1.513, 13.872], [5.497, 7.739, 22.721], [5.494, -0.321, 22.775], [7.358, 1.505, 17.074], [3.742, 2.532, 20.768], [2.125, 5.374, 17.317], [3.745, 9.033, 22.351], [9.14, 9.197, 18.792], [7.242, 3.783, 22.353], [10.725, 2.885, 18.639], [5.536, 9.222, 18.865], [1.997, 3.853, 18.856], [3.745, 0.005, 20.961], [9.445, 10.057, 15.696], [8.992, 6.369, 21.251], [10.748, 7.784, 20.765], [2.264, 1.315, 18.901], [8.935, 1.452, 19.173], [10.745, 9.031, 22.352], [3.722, 4.247, 17.095], [3.746, 5.256, 20.964], [10.684, 4.387, 17.096], [5.47, 1.397, 18.99], [1.994, 6.369, 21.249], [6.78, 2.618, 13.39], [4.242, 1.865, 16.602], [7.296, 4.166, 17.163], [8.995, 7.738, 22.722], [8.994, -0.32, 22.78], [7.241, 2.83, 18.681], [3.818, 6.764, 17.263], [5.486, 6.713, 19.16], [10.745, 2.531, 20.771], [8.904, 0.219, 17.5], [10.711, 7.933, 18.735], [3.782, 2.807, 18.593], [1.728, 6.284, 15.567], [5.496, 1.12, 21.25], [3.746, 7.782, 20.766], [1.994, 4.929, 22.776], [5.494, 4.929, 22.778], [5.466, 5.403, 17.388], [1.994, 1.119, 21.253], [8.996, 2.488, 22.726], [10.215, 7.192, 16.834], [5.482, 3.955, 18.896], [8.991, 4.929, 22.779], [7.243, 5.255, 20.963], [1.797, 9.13, 18.699], [7.248, 7.784, 20.766], [1.994, 7.737, 22.72], [7.247, 0.007, 20.963], [1.995, -0.322, 22.778], [3.783, 8.145, 18.648], [10.744, 3.783, 22.355], [7.164, 6.699, 17.309], [9.035, 6.634, 19.123], [1.837, 6.572, 19.001], [8.996, 1.12, 21.254], [10.742, 5.255, 20.965], [3.791, 9.717, 17.245], [0.124, 7.766, 14.058], [8.686, 3.072, 15.024], [1.341, 8.999, 15.971], [0.639, 0.081, 13.688], [8.408, 5.621, 15.296], [8.666, 0.819, 13.63], [5.45, 4.297, 12.466], [2.832, 3.354, 14.431], [8.565, 8.383, 12.752], [7.786, 9.248, 14.594]]}, "run_times": ["melt and quench of 2 cells with the learned potential PET-MAD, 64 runs (155 atoms): 1,849 to 4,348 s each on 4 vCPUs (AMD EPYC, Intel Xeon).", "r²SCAN relaxation, 128 runs (155 atoms): 403 to 8,822 s each on 16 vCPUs (AMD EPYC, Intel Xeon).", "HSE06 single point, 4 runs (155 atoms): 722 to 1,228 s each on 16 vCPUs (AMD EPYC, Intel Xeon)."]}